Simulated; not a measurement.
{"formula": "Sc9ZrAl2", "space_group": "P4/mmm", "property": "magnetic ordering temperature, exchange couplings and magnons", "method": {"name": "r²SCAN linear response, with a classical Monte Carlo", "program": "The DFT code and UppASD 6.0.2"}, "notes": ["The spins are turned slightly, with all the electrons free to relax, and the energy is mapped on E = −Σ J e·e over pairs of unit vectors, so a positive J favours parallel spins.", "The response is on a k-mesh of 432 points, with 132 empty bands and a smearing of 0.1 eV.", "The model leaves out anisotropy, which can hold a collinear order against a small gain.", "The Curie–Weiss temperature is much rougher than an ordering temperature, and can have the wrong sign where couplings compete.", "A coupling's neighbours are the number of such pairs that an atom of its first site has, on average.", "An element's sites are numbered as they come in the structure.", "The remaining notes are on the crystal's structure and ground state.", "r²SCAN can give a metal moments that are too large, or that the real one lacks, and can choose the wrong order."], "caution": "Some of these results are doubtful; see the notes after them.", "values": {"neel_temperature_K": 187, "mean_field_temperature_K": 275, "curie_weiss_temperature_K": 187, "model_keeps_the_order": false, "magnon_bandwidth_meV": null, "mean_spins_with_what_they_induce_μB": {"Sc3": 1.53, "Sc4": 0.35}, "chief_couplings": [{"pair": "Sc4–Sc4", "distance_Å": 3.18, "neighbours": 4, "spins": "parallel", "J_meV": 3.8}, {"pair": "Sc4–Sc4", "distance_Å": 4.5, "neighbours": 2, "spins": "parallel", "J_meV": -4.9}, {"pair": "Sc4–Sc4", "distance_Å": 4.5, "neighbours": 2, "spins": "parallel", "J_meV": -2.0}, {"pair": "Sc4–Sc4", "distance_Å": 4.63, "neighbours": 1, "spins": "opposed", "J_meV": 6.6}, {"pair": "Sc4–Sc4", "distance_Å": 5.62, "neighbours": 4, "spins": "opposed", "J_meV": -4.6}, {"pair": "Sc4–Sc4", "distance_Å": 6.45, "neighbours": 2, "spins": "opposed", "J_meV": -8.8}, {"pair": "Sc4–Sc4", "distance_Å": 6.45, "neighbours": 2, "spins": "opposed", "J_meV": 0.1}, {"pair": "Sc3–Sc4", "distance_Å": 3.19, "neighbours": 4, "spins": "parallel", "J_meV": 9.4}, {"pair": "Sc3–Sc3", "distance_Å": 4.32, "neighbours": 1, "spins": "opposed", "J_meV": -5.7}, {"pair": "Sc3–Sc3", "distance_Å": 4.5, "neighbours": 4, "spins": "parallel", "J_meV": 8.6}]}, "structure": {"cell": {"a": 4.496, "c": 13.483}, "sites": [["Sc", "1a", 0, 0, 0], ["Sc", "2e", 0, 0.5, 0.5], ["Sc", "2g", 0, 0, 0.3396], ["Sc", "4i", 0, 0.5, 0.1717], ["Zr", "1c", 0.5, 0.5, 0], ["Al", "2h", 0.5, 0.5, 0.3368]], "relaxed_in": "r²SCAN", "starting_structure": "a calculated one from the Alexandria database"}, "ground_state": {"method": "r²SCAN", "program": "dft", "energy_above_hull_meV_per_atom": 58, "magnetic_order": "antiferromagnetic"}, "notes_on_the_results": {"notes": ["In this calculation it is a metal.", "All of one atom's couplings add up to: Sc3 +90.5, Sc4 +37.5 meV. In such a sum each counts as positive where it favours this order. The model fades them out between 7 and 14 Å, and each sum is of the faded ones, though the chief couplings are given whole. In the model, parallel spins lie 13 meV per spin above this order, with the structure held.", "Cooled in UppASD, the model ends in a spiral or canted state, 0.04 meV per spin below this order. That gain is 0.2% of the cooled state's energy. In that state the Sc3–Sc4 pairs at 3.19 Å that are parallel in this order have a mean cosine of +0.89, and the Sc4–Sc4 pairs at 4.50 Å that are parallel in this order have a mean cosine of +0.59.", "In a classical Monte Carlo (UppASD) the cooled state orders at 187 K, against 275 K in mean field. That state isn't the collinear order that was calculated, but is nearly level with it and has no net moment either, so its temperatures are taken for the crystal's. Pairs with the small moments of Sc4 carry 83% of the couplings. Such moments change their size as they turn, which the model leaves out, so the temperatures are rough. Couplings that oppose this order cancel 41% of those that favour it. The Monte Carlo's figure is sensitive to errors in that share."]}, "run_times": {"this_property": ["r²SCAN single point (12 atoms, 50 k-points, spin-polarised, light settings): 20 s on 4 vCPUs (AMD EPYC).", "r²SCAN single point with exchange couplings (12 atoms, 432 k-points, spin-polarised): 40 min on 16 vCPUs (AMD EPYC).", "UppASD, classical Heisenberg Monte Carlo temperature scan with the model's ground state (6 spins and 780 couplings per cell, supercells of some thousands of spins): 70 s on 16 vCPUs (AMD EPYC).", "Together these used 11 vCPU-hours."]}}